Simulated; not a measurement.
{"formula": "Li2NpTiS4", "space_group": "P2/m", "property": "a calculation that gave no result", "of": {"calculation": "a fit to the energies of spin orders", "settings": {"transition": "Néel"}}, "method": {"name": "a fit to the energies of spin orders, for the crystal as relaxed in r²SCAN", "program": "The DFT code for the ground state"}, "notes": ["The remaining notes are on the crystal's structure and ground state.", "A partly filled 5f shell has several states in r²SCAN, and a calculation can end in one that is up to 0.1 eV per atom above the lowest, with another gap and another ranking of the magnetic orders.", "The ground state's moments on neptunium are the spins alone, without the orbital moments that spin–orbit coupling brings. The real moments on neptunium, and their order, may be quite different, or they may vanish.", "r²SCAN puts the filled 5f levels of neptunium too high and the empty ones too low, so the real gap may be much wider than r²SCAN's.", "The ground state's two gaps alone don't show whether spin–orbit coupling has inverted the bands.", "r²SCAN can choose the wrong magnetic order, or give one to a crystal that really has none."], "caution": "The crystal's structure or ground state is in some doubt; see the notes after the results.", "structure": {"cell": {"a": 6.436, "b": 3.791, "c": 6.534, "beta": 109.14}, "sites": [["Li", "1a", 0, 0, 0], ["Li", "1e", 0.5, 0.5, 0], ["Np", "1f", 0, 0.5, 0.5], ["Ti", "1g", 0.5, 0, 0.5], ["S", "2m", 0.2641, 0, 0.7544], ["S", "2n", 0.2739, 0.5, 0.2654]], "relaxed_in": "r²SCAN", "starting_structure": "a calculated one from the Alexandria database"}, "ground_state": {"method": "r²SCAN", "program": "dft", "energy_above_hull_meV_per_atom": 66, "magnetic_order": "antiferromagnetic", "kind_of_order_is_decided_in_this_method": false}, "notes_on_the_results": {"notes": ["The calculation in r²SCAN gave no ordering temperature. The couplings were to be fitted to the energies of collinear orders. 17 runs were made, in cells of up to 32 atoms, of which 4 are left out, for moments that changed their sizes or directions. The k-meshes have 72 to 250 points. That leaves too few to fix the couplings, so there are no values. Spins that turn over or change size with their order don't follow a Heisenberg model.", "The remaining notes are on the crystal's structure and ground state.", "The magnetic order is undecided, since the lowest states are too close to rank with confidence."]}, "run_times": {"this_calculation": ["r²SCAN single point, 17 runs (spin-polarised): from 18 s (16 atoms, 140 k-points) to 16 min (32 atoms, 72 k-points) on 16 vCPUs, summing to 44 min."]}}